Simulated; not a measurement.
{"formula": "La2MgN", "space_group": "Imma", "property": "Bader charges", "method": {"name": "r²SCAN+rVV10, with Bader's analysis of the density", "program": "our DFT code", "known_error": "In our tests on over 100 crystals, our DFT code's and VASP's mean charges of an element differed by 0.01 e in the median, and by about 0.3 e at most, in perchlorates, where our DFT code's match a calculation with all the electrons."}, "notes": ["Sites are numbered by element in the order of the structure's list, and are given only where an element's atoms differ by 0.05 e or more.", "A Bader charge is not an oxidation state: in a salt it's usually smaller, and in an alloy it also counts how the atoms share the space.", "Our own script averages the atoms' charges, and gives any maximum of the density on a bond between two like atoms of a non-metal or metalloid to those atoms.", "Electrons between the atoms, as in an electride, count as an atom's unless the density has a maximum there."], "caution": "The crystal's structure or ground state is in some doubt; see the notes after the results.", "structure": {"cell": {"a": 5.393, "b": 7.721, "c": 10.614}, "sites": [["La", "4a", 0, 0, 0], ["La", "4e", 0, 0.25, 0.3541], ["Mg", "4e", 0, 0.25, 0.6856], ["N", "4e", 0, 0.25, 0.1389]], "relaxed_in": "r²SCAN+rVV10", "starting_structure": "a calculated one from the Alexandria database"}, "values": {"mean_charges_e": {"La": 1.27, "Mg": -0.74, "N": -1.8}, "charges_of_unlike_sites_e": {"La1": 1.23, "La2": 1.32}, "mean_basin_volumes_Å3": {"La": 27.9, "Mg": 37.4, "N": 17.2}}, "ground_state": {"method": "r²SCAN+rVV10", "program": "our DFT code", "energy_above_hull_meV_per_atom": 115, "magnetic_order": "ferromagnetic", "kind_of_order_is_decided_in_this_method": false}, "notes_on_the_results": {"notes": ["The remaining notes are on the crystal's structure and ground state.", "The magnetic order is undecided, since the lowest states are too close to rank with confidence. DFT often gives a metal weak moments that the real one lacks, so this one's may not be real."]}, "run_times": {"this_property": ["Our DFT code, r²SCAN+rVV10 single point with Bader charges (8 atoms, 540 k-points, spin-polarised): 52 s on 16 vCPUs (Intel Xeon)."]}}